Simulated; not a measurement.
{"formula": "LaRuGe", "space_group": "P4/nmm", "property": "electric field gradients and quadrupole couplings", "method": {"name": "r²SCAN", "program": "dft", "known_error": "In our tests on 74 crystals, 83 quadrupole couplings of various elements lay typically 10% from the measured ones, and within 25% four times in five, though small ones can be far off."}, "notes": ["The gradients are for atoms at rest. Vzz is the tensor's principal value of largest size. A coupling is the size of eQVzz/h, for the isotope's tabulated quadrupole moment Q (Stone, IAEA, INDC(NDS)-0833, 2021)."], "caution": "Some of these results are doubtful; see the notes after them.", "values": {"sites": {"La": {"Vzz_1e21_V_per_m2": -3.77, "asymmetry": 0.0, "Vzz_axis": "along c", "isotope": "139La", "quadrupole_coupling_size_MHz": 18.8, "highest_NQR_line_MHz": 4.03}, "Ru": {"Vzz_1e21_V_per_m2": 2.18, "asymmetry": 0.0, "isotope": "101Ru", "quadrupole_coupling_size_MHz": 24.2, "highest_NQR_line_MHz": 7.27}, "Ge": {"Vzz_1e21_V_per_m2": -1.26, "asymmetry": 0.0, "isotope": "73Ge", "quadrupole_coupling_size_MHz": 5.98, "highest_NQR_line_MHz": 0.997}}}, "structure": {"origin_choice": 2, "cell": {"a": 4.338, "c": 7.077}, "sites": [["La", "2c", 0.25, 0.25, 0.3073], ["Ru", "2a", 0.75, 0.25, 0], ["Ge", "2c", 0.25, 0.25, 0.8193]], "relaxed_in": "r²SCAN", "starting_structure": "a calculated one from the Materials Project"}, "ground_state": {"method": "r²SCAN", "program": "dft", "energy_above_hull_meV_per_atom": 0, "magnetic_order": "none"}, "notes_on_the_results": {"notes": ["At Ru and Ge, a coarser mesh of k-points may change the gradient by up to a quarter, or by 0.04 × 10²¹ V/m² where it is small."]}, "run_times": {"this_property": ["r²SCAN single point with electric field gradients (6 atoms, 3,072 k-points): 6 s on 16 vCPUs (AMD EPYC).", "r²SCAN single point with electric field gradients (6 atoms, 1,440 k-points): 17 s on 4 vCPUs (AMD EPYC).", "Together these used 2.7 vCPU-minutes."]}}